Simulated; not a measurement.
{"material": "YScO₃/AgTaO₃ on LaAl₀.₂₅Ga₀.₇₅O₃(001)", "family": "junctions of perovskite oxides", "design": {"substrate": "LaAl0.25Ga0.75O3", "face": "001", "first": "YScO3", "second": "AgTaO3"}, "junction": "YScO₃/AgTaO₃ on LaAl₀.₂₅Ga₀.₇₅O₃(001)", "structure": "perovskite", "substrate": "LaAl₀.₂₅Ga₀.₇₅O₃", "face": "(001)", "method": {"program": "dft", "version": "0.2.0 for most permittivities and relaxations of superlattices", "settings": "PAW at 520 eV. Each layer is relaxed in r²SCAN as a strained bulk crystal. Its band edges are those of a dielectric-dependent hybrid, which is PBE0 with its share of exact exchange set once to the inverse of the layer's electronic permittivity in r²SCAN. r²SCAN adds the shifts from a finer k-mesh and from spin–orbit coupling. The potentials at the atoms of an r²SCAN superlattice line up the two layers, whose middles are held while the interfaces relax, and the barriers are the mean of its two interfaces'."}, "check_against_measurements": {"summary": "The barrier for holes was compared with five measured junctions (Schafranek et al., 2011; Treske et al., 2015; Baniecki et al., 2017; Kim et al., 2019; Hoffmann et al., 2026), which are too few for a verdict. Two of the five are photoemission values that their authors think 0.3 and 0.4 eV too small, and two more junctions were left out since laboratories disagree. Its mean error was 0.58 eV in a value, more than the measured values' mean size of 0.34 eV, and 0.43 eV in a change between two junctions, which beats predicting no change (0.73 eV) only through one of the five. Two barriers calculated as 1.1 eV were measured as 0.16 and 0.30 eV, and one calculated as −0.54 eV as 0.15 eV. HSE06, which hadn't been chosen beforehand, did better on the same five, with 0.37 eV in a value and 0.16 eV in a change. The barrier for electrons did worse than predicting no change, with a mean error of 1.2 eV on six junctions, whose values were derived from valence offsets and gaps, or from tunnelling fits that their authors call underestimates (Kim et al., 2017 and 2019; Cho et al., 2021). Alloys and the gaps are unchecked.", "properties": {"barrier for holes": {"bar": "missed, with too few cases, an error in a change of 0.43 eV, against a bar of 0.35 and 0.73 for predicting no change, and an error in a value of 0.58 eV, against a bar of 0.17", "least_change_taken_as_resolved": "0.75 eV"}}, "failed": {"barrier for electrons": "an error in a change of 0.83 eV, against a bar of 0.13 and 0.27 for predicting no change"}}, "warnings": "An alloy is one small ordered cell, the interfaces are undoped, and the atoms don't vibrate. Whether a layer could be grown, or would relax its strain, separate or take another structure, is untested. Each bulk layer keeps a centre of inversion, so a ferroelectric is calculated unpolarised. The superlattice's free planes can polarise. In five junctions with a titanate, barring their moves in the plane changed the r²SCAN line-up by up to 0.05 eV. Relaxed in the DFT code's r²SCAN, eleven alloys' lattice constants lay from 0.1% below to 0.8% above the interpolated ones, so an alloy's strains can be out by that much. Two B cations in equal amounts are in rock-salt order, whose gap may be far from a random alloy's. The layers share an AO plane at one interface and a BO₂ plane at the other, and the barriers are the mean of the two. Those planes leave no charge even where the cations' valences differ, so any electron gas is left out.", "definitions": "The barrier for electrons is the second layer's conduction edge less the first's, and that for holes is the first's valence edge less the second's. Of the four methods, the last is the result, and the only one that the check against measurements speaks of. The substrate only sets the lattice in the plane. Strain is positive under tension, against a lattice that in an alloy is interpolated linearly between calculated ones.", "barriers_from_the_first_layer_into_the_second_eV": {"r²SCAN": {"electrons": -2.464, "holes": -0.333}, "HSE06": {"electrons": -2.746, "holes": -0.24}, "dielectric-dependent hybrid": {"electrons": -2.896, "holes": -0.645}, "that hybrid with spin–orbit coupling": {"electrons": -2.911, "holes": -0.749}}, "calculated_alignment": "straddling (type I)", "layers": [{"material": "YScO₃", "is_an_ordered_model_of_an_alloy": false, "strains_along_the_cell_vectors_in_the_plane_percent": [-1.83, -1.83], "principal_strains_in_the_plane_percent": [-1.83, -1.83], "strain_along_the_growth_percent": 2.19, "mean_bonds_A": {"Sc–O": 2.088}, "mean_B_O_B_angles_degrees": {"in the plane": 140.4, "across the plane": 138.8}, "electronic_permittivity_r2scan": 4.34, "share_of_exact_exchange": 0.23, "orbitals_of_the_edges_r2scan": {"valence": {"O 2p": 0.965, "Y 4p": 0.006, "Y 4d": 0.025}, "conduction": {"O 2p": 0.058, "Sc 3d": 0.848, "Y 4d": 0.094}}, "gap_eV": {"r²SCAN": 5.048, "HSE06": 6.347, "dielectric-dependent hybrid": 6.895, "that hybrid with spin–orbit coupling": 6.892}, "structure_before_relaxing_A": {"symbols": ["O", "O", "O", "O", "O", "O", "O", "O", "O", "O", "O", "O", "Sc", "Sc", "Sc", "Sc", "Y", "Y", "Y", "Y"], "cell": [[5.472, 0.0, 0.0], [0.0, 5.472, 0.0], [0.0, 0.0, 7.970839]], "positions": [[1.2312, 1.5048, -0.199267], [3.9672, 1.2312, 0.199267], [1.5048, 4.2408, -0.199267], [4.2408, 3.9672, 0.199267], [0.273606, 0.0, 1.99271], [2.462394, 2.736, 1.99271], [1.2312, 1.5048, 4.184686], [3.9672, 1.2312, 3.786153], [1.5048, 4.2408, 4.184686], [4.2408, 3.9672, 3.786153], [-0.273606, 0.0, 5.978129], [3.009606, 2.736, 5.978129], [0.0, 0.0, 0.0], [2.736, 2.736, 0.0], [0.0, 0.0, 3.98542], [2.736, 2.736, 3.98542], [2.736, 0.0, 1.99271], [0.0, 2.736, 1.99271], [2.736, 0.0, 5.978129], [0.0, 2.736, 5.978129]]}, "structure_after_relaxing_A": {"symbols": ["O", "O", "O", "O", "O", "O", "O", "O", "O", "O", "O", "O", "Sc", "Sc", "Sc", "Sc", "Y", "Y", "Y", "Y"], "cell": [[5.472, 0.0, 0.0], [0.0, 5.472, 0.0], [0.0, 0.0, 8.055291]], "positions": [[1.077525, 1.65809, 7.491553], [3.813525, 1.07791, 0.563738], [1.658475, 4.39409, 7.491553], [4.394475, 3.81391, 0.563738], [0.69945, 0.287002, 2.013823], [2.03655, 3.023002, 2.013823], [1.077525, 1.65809, 4.591383], [3.813525, 1.07791, 3.463908], [1.658475, 4.39409, 4.591383], [4.394475, 3.81391, 3.463908], [4.77255, -0.287002, 6.041468], [3.43545, 2.448998, 6.041468], [0.0, -0.0, -0.0], [2.736, 2.736, -0.0], [0.0, -0.0, 4.027646], [2.736, 2.736, 4.027646], [2.848468, -0.305351, 2.013823], [-0.112468, 2.430649, 2.013823], [2.623532, 0.305351, 6.041468], [0.112468, 3.041351, 6.041468]]}}, {"material": "AgTaO₃", "is_an_ordered_model_of_an_alloy": false, "strains_along_the_cell_vectors_in_the_plane_percent": [-1.48, -1.48], "principal_strains_in_the_plane_percent": [-1.48, -1.48], "strain_along_the_growth_percent": 1.07, "mean_bonds_A": {"Ta–O": 1.982}, "mean_B_O_B_angles_degrees": {"in the plane": 157.2, "across the plane": 166.5}, "electronic_permittivity_r2scan": 5.95, "share_of_exact_exchange": 0.168, "orbitals_of_the_edges_r2scan": {"valence": {"O 2p": 0.424, "Ag 4d": 0.57}, "conduction": {"Ta 5d": 1.0}}, "gap_eV": {"r²SCAN": 2.251, "HSE06": 3.361, "dielectric-dependent hybrid": 3.354, "that hybrid with spin–orbit coupling": 3.232}, "structure_before_relaxing_A": {"symbols": ["O", "O", "O", "O", "O", "O", "O", "O", "O", "O", "O", "O", "Ta", "Ta", "Ta", "Ta", "Ag", "Ag", "Ag", "Ag"], "cell": [[5.472, 0.0, 0.0], [0.0, 5.472, 0.0], [0.0, 0.0, 7.924407]], "positions": [[1.2312, 1.5048, -0.198124], [3.9672, 1.2312, 0.198124], [1.5048, 4.2408, -0.198124], [4.2408, 3.9672, 0.198124], [0.273581, 0.0, 1.981102], [2.462419, 2.736, 1.981102], [1.5048, 1.2312, 4.160327], [4.2408, 1.5048, 3.76408], [1.2312, 3.9672, 4.160327], [3.9672, 4.2408, 3.76408], [-0.273581, 0.0, 5.943305], [3.009581, 2.736, 5.943305], [0.0, 0.0, 0.0], [2.736, 2.736, 0.0], [0.0, 0.0, 3.962203], [2.736, 2.736, 3.962203], [2.736, 0.0, 1.981102], [0.0, 2.736, 1.981102], [2.736, 0.0, 5.943305], [0.0, 2.736, 5.943305]]}, "structure_after_relaxing_A": {"symbols": ["O", "O", "O", "O", "O", "O", "O", "O", "O", "O", "O", "O", "Ta", "Ta", "Ta", "Ta", "Ag", "Ag", "Ag", "Ag"], "cell": [[5.472, 0.0, 0.0], [0.0, 5.472, 0.0], [0.0, 0.132927, 7.938091]], "positions": [[1.120055, 1.748063, 7.767684], [3.856055, 1.120864, 0.170407], [1.615945, 4.484063, 7.767684], [4.351945, 3.856864, 0.170407], [0.235697, 0.033232, 1.984523], [2.500303, 2.769232, 1.984523], [1.615945, 1.187327, 4.139453], [4.351945, 1.681599, 3.798638], [1.120055, 3.923327, 4.139453], [3.856055, 4.417599, 3.798638], [5.236303, 0.099695, 5.953568], [2.971697, 2.835695, 5.953568], [0.0, 0.0, 0.0], [2.736, 2.736, 0.0], [0.0, 0.066463, 3.969046], [2.736, 2.802463, 3.969046], [2.717926, 0.033232, 1.984523], [0.018074, 2.769232, 1.984523], [2.754074, 0.099695, 5.953568], [-0.018074, 2.835695, 5.953568]]}}], "superlattice": {"thicknesses_A": {"AgTaO₃": 21.8, "YScO₃": 26.2}, "atoms_held": [1, 3, 6, 8, 11, 14, 17, 20, 23, 26, 29, 31, 34, 36, 39, 42, 45, 48, 51, 53, 56, 59, 63, 66, 70, 73, 76, 79, 82, 85, 89, 92, 95, 98, 102, 105, 108, 111, 115, 118], "structure_before_relaxing_A": {"symbols": ["O", "O", "O", "O", "O", "O", "O", "O", "O", "O", "O", "O", "O", "O", "O", "O", "O", "O", "O", "O", "O", "O", "O", "O", "O", "O", "O", "O", "O", "O", "O", "O", "O", "Ta", "Ta", "Ta", "Ta", "Ta", "Ta", "Ta", "Ta", "Ta", "Ta", "Ta", "Ag", "Ag", "Ag", "Ag", "Ag", "Ag", "Ag", "Ag", "Ag", "Ag", "Ag", "O", "O", "O", "O", "O", "O", "O", "O", "O", "O", "O", "O", "O", "O", "O", "O", "O", "O", "O", "O", "O", "O", "O", "O", "O", "O", "O", "O", "O", "O", "O", "O", "O", "O", "O", "O", "O", "O", "O", "Sc", "Sc", "Sc", "Sc", "Sc", "Sc", "Sc", "Sc", "Sc", "Sc", "Sc", "Sc", "Sc", "Y", "Y", "Y", "Y", "Y", "Y", "Y", "Y", "Y", "Y", "Y", "Y", "Y"], "cell": [[5.472, 0.0, 0.0], [0.0, 5.472, 0.0], [0.0, 0.365549, 48.009446]], "positions": [[1.120055, 1.980685, 47.839039], [1.120055, 1.748063, 7.767684], [1.120055, 1.88099, 15.705775], [3.856055, 1.253791, 8.108498], [3.856055, 1.386718, 16.046589], [1.615945, 4.716685, 47.839039], [1.615945, 4.484063, 7.767684], [1.615945, 4.61699, 15.705775], [4.351945, 3.989791, 8.108498], [4.351945, 4.122718, 16.046589], [0.235697, 0.033232, 1.984523], [0.235697, 0.166159, 9.922614], [0.235697, 0.299086, 17.860705], [2.500303, 2.769232, 1.984523], [2.500303, 2.902159, 9.922614], [2.500303, 3.035086, 17.860705], [1.615945, 1.187327, 4.139453], [1.615945, 1.320254, 12.077544], [1.615945, 1.453181, 20.015635], [4.351945, 1.681599, 3.798638], [4.351945, 1.814526, 11.736729], [4.351945, 1.947453, 19.67482], [1.120055, 3.923327, 4.139453], [1.120055, 4.056254, 12.077544], [1.120055, 4.189181, 20.015635], [3.856055, 4.417599, 3.798638], [3.856055, 4.550526, 11.736729], [3.856055, 4.683453, 19.67482], [5.236303, 0.099695, 5.953568], [5.236303, 0.232622, 13.891659], [2.971697, 2.835695, 5.953568], [2.971697, 2.968622, 13.891659], [2.971697, 3.101549, 21.82975], [0.0, 0.0, -0.0], [0.0, 0.132927, 7.938091], [0.0, 0.265854, 15.876182], [2.736, 2.868927, 7.938091], [2.736, 3.001854, 15.876182], [0.0, 0.066463, 3.969046], [0.0, 0.19939, 11.907137], [0.0, 0.332317, 19.845228], [2.736, 2.802463, 3.969046], [2.736, 2.93539, 11.907137], [2.736, 3.068317, 19.845228], [2.717926, 0.033232, 1.984523], [2.717926, 0.166159, 9.922614], [2.717926, 0.299086, 17.860705], [0.018074, 2.769232, 1.984523], [0.018074, 2.902159, 9.922614], [0.018074, 3.035086, 17.860705], [2.754074, 0.099695, 5.953568], [2.754074, 0.232622, 13.891659], [5.453926, 2.835695, 5.953568], [5.453926, 2.968622, 13.891659], [5.453926, 3.101549, 21.82975], [1.077525, 2.023639, 23.279835], [1.077525, 2.023639, 31.335126], [1.077525, 2.023639, 39.390417], [3.813525, 1.443459, 24.407311], [3.813525, 1.443459, 32.462602], [3.813525, 1.443459, 40.517893], [3.813525, 1.07791, 0.563738], [1.658475, 4.759639, 23.279835], [1.658475, 4.759639, 31.335126], [1.658475, 4.759639, 39.390417], [4.394475, 4.179459, 24.407311], [4.394475, 4.179459, 32.462602], [4.394475, 4.179459, 40.517893], [4.394475, 3.81391, 0.563738], [0.69945, 0.652551, 25.857396], [0.69945, 0.652551, 33.912687], [0.69945, 0.652551, 41.967978], [2.03655, 3.388551, 25.857396], [2.03655, 3.388551, 33.912687], [2.03655, 3.388551, 41.967978], [1.077525, 2.023639, 28.434956], [1.077525, 2.023639, 36.490247], [1.077525, 2.023639, 44.545538], [3.813525, 1.443459, 27.307481], [3.813525, 1.443459, 35.362772], [3.813525, 1.443459, 43.418063], [1.658475, 4.759639, 28.434956], [1.658475, 4.759639, 36.490247], [1.658475, 4.759639, 44.545538], [4.394475, 4.179459, 27.307481], [4.394475, 4.179459, 35.362772], [4.394475, 4.179459, 43.418063], [4.77255, 5.550547, 21.82975], [4.77255, 5.550547, 29.885041], [4.77255, 5.550547, 37.940332], [4.77255, 5.550547, 45.995623], [3.43545, 2.814547, 29.885041], [3.43545, 2.814547, 37.940332], [3.43545, 2.814547, 45.995623], [0.0, 0.365549, 23.843573], [0.0, 0.365549, 31.898864], [0.0, 0.365549, 39.954155], [2.736, 3.101549, 23.843573], [2.736, 3.101549, 31.898864], [2.736, 3.101549, 39.954155], [2.736, 2.736, -0.0], [0.0, 0.365549, 27.871219], [0.0, 0.365549, 35.92651], [0.0, 0.365549, 43.981801], [2.736, 3.101549, 27.871219], [2.736, 3.101549, 35.92651], [2.736, 3.101549, 43.981801], [2.848468, 5.532198, 25.857396], [2.848468, 5.532198, 33.912687], [2.848468, 5.532198, 41.967978], [5.359532, 2.796198, 25.857396], [5.359532, 2.796198, 33.912687], [5.359532, 2.796198, 41.967978], [2.623532, 0.6709, 21.82975], [2.623532, 0.6709, 29.885041], [2.623532, 0.6709, 37.940332], [2.623532, 0.6709, 45.995623], [0.112468, 3.4069, 29.885041], [0.112468, 3.4069, 37.940332], [0.112468, 3.4069, 45.995623]]}, "structure_after_relaxing_A": {"symbols": ["O", "O", "O", "O", "O", "O", "O", "O", "O", "O", "O", "O", "O", "O", "O", "O", "O", "O", "O", "O", "O", "O", "O", "O", "O", "O", "O", "O", "O", "O", "O", "O", "O", "Ta", "Ta", "Ta", "Ta", "Ta", "Ta", "Ta", "Ta", "Ta", "Ta", "Ta", "Ag", "Ag", "Ag", "Ag", "Ag", "Ag", "Ag", "Ag", "Ag", "Ag", "Ag", "O", "O", "O", "O", "O", "O", "O", "O", "O", "O", "O", "O", "O", "O", "O", "O", "O", "O", "O", "O", "O", "O", "O", "O", "O", "O", "O", "O", "O", "O", "O", "O", "O", "O", "O", "O", "O", "O", "O", "Sc", "Sc", "Sc", "Sc", "Sc", "Sc", "Sc", "Sc", "Sc", "Sc", "Sc", "Sc", "Sc", "Y", "Y", "Y", "Y", "Y", "Y", "Y", "Y", "Y", "Y", "Y", "Y", "Y"], "cell": [[5.472, 0.0, 0.0], [0.0, 5.472, 0.0], [0.0, 0.365549, 48.009446]], "positions": [[1.07728, 1.847245, 47.419547], [1.120055, 1.748063, 7.767684], [1.118551, 1.875004, 15.699801], [3.856055, 1.253791, 8.108498], [3.868536, 1.403181, 16.052724], [1.552213, 4.67944, 47.401311], [1.615945, 4.484063, 7.767684], [1.607262, 4.612816, 15.685337], [4.351945, 3.989791, 8.108498], [4.331006, 4.135951, 16.05626], [0.320218, 0.06624, 1.94383], [0.235697, 0.166159, 9.922614], [0.261285, 0.261983, 17.864727], [2.419281, 2.784538, 2.034712], [2.500303, 2.902159, 9.922614], [2.445245, 3.023563, 17.855617], [1.624565, 1.179943, 4.165625], [1.615945, 1.320254, 12.077544], [1.630528, 1.471969, 20.158286], [4.359936, 1.662651, 3.773938], [4.351945, 1.814526, 11.736729], [4.35138, 1.986236, 19.56738], [1.136911, 3.94082, 4.174789], [1.120055, 4.056254, 12.077544], [1.156097, 4.279563, 20.131753], [3.899743, 4.402039, 3.763807], [3.856055, 4.550526, 11.736729], [3.791881, 4.782714, 19.649214], [5.219866, 0.107704, 5.953299], [5.236303, 0.232622, 13.891659], [2.982676, 2.841145, 5.965925], [2.971697, 2.968622, 13.891659], [3.160053, 3.012519, 21.723291], [-0.048332, -0.024604, 0.044762], [0.0, 0.132927, 7.938091], [-0.002958, 0.267214, 15.874021], [2.736, 2.868927, 7.938091], [2.729017, 3.005804, 15.868326], [0.014694, 0.058266, 4.012064], [0.0, 0.19939, 11.907137], [-0.020176, 0.426967, 19.849485], [2.743872, 2.793463, 3.930609], [2.736, 2.93539, 11.907137], [2.728806, 3.188432, 19.83604], [2.712473, -0.013365, 1.969749], [2.717926, 0.166159, 9.922614], [2.691751, 0.348475, 17.828955], [0.044804, 2.696538, 1.953899], [0.018074, 2.902159, 9.922614], [0.027374, 3.081145, 17.857138], [2.754216, 0.092947, 5.954012], [2.754074, 0.232622, 13.891659], [5.444271, 2.828645, 5.948618], [5.453926, 2.968622, 13.891659], [5.459043, 3.238402, 22.028565], [1.223785, 1.977514, 23.356122], [1.077525, 2.023639, 31.335126], [1.076606, 2.022761, 39.390165], [3.891556, 1.468538, 24.253202], [3.813525, 1.443459, 32.462602], [3.815283, 1.445662, 40.524068], [3.738054, 0.872033, 0.119328], [1.917434, 4.938381, 23.523572], [1.658475, 4.759639, 31.335126], [1.656297, 4.758407, 39.388988], [4.427729, 4.231892, 24.49251], [4.394475, 4.179459, 32.462602], [4.389142, 4.18375, 40.529065], [4.576879, 3.676306, 0.125699], [0.721454, 0.658538, 25.871744], [0.69945, 0.652551, 33.912687], [0.702895, 0.648475, 41.957685], [2.073102, 3.393533, 25.873682], [2.03655, 3.388551, 33.912687], [2.031632, 3.383064, 41.956056], [1.111522, 2.019671, 28.44002], [1.077525, 2.023639, 36.490247], [1.063726, 2.016519, 44.530042], [3.855509, 1.468129, 27.24492], [3.813525, 1.443459, 35.362772], [3.8113, 1.42159, 43.429674], [1.670491, 4.755561, 28.45027], [1.658475, 4.759639, 36.490247], [1.678157, 4.763927, 44.513172], [4.438411, 4.172807, 27.344021], [4.394475, 4.179459, 35.362772], [4.40764, 4.155956, 43.446506], [4.990405, 5.81292, 21.752764], [4.777266, 5.560595, 29.886994], [4.77255, 5.550547, 37.940332], [4.848743, 5.582581, 45.992217], [3.449709, 2.811426, 29.888002], [3.43545, 2.814547, 37.940332], [3.363309, 2.83364, 45.956605], [0.117674, 0.325369, 23.870476], [0.0, 0.365549, 31.898864], [-0.002416, 0.365183, 39.946428], [2.745762, 3.151584, 23.892661], [2.736, 3.101549, 31.898864], [2.735242, 3.100693, 39.948839], [2.76923, 2.746602, 0.014732], [0.019302, 0.37241, 27.871397], [0.0, 0.365549, 35.92651], [0.028667, 0.352919, 43.950345], [2.76782, 3.113785, 27.877121], [2.736, 3.101549, 35.92651], [2.713133, 3.08866, 43.963122], [2.886009, 5.559612, 25.788522], [2.848468, 5.532198, 33.912687], [2.851116, 5.524362, 41.968935], [5.394763, 2.800461, 25.867378], [5.359532, 2.796198, 33.912687], [5.354272, 2.790014, 41.967621], [2.77224, 0.724993, 22.037706], [2.623801, 0.672614, 29.893116], [2.623532, 0.6709, 37.940332], [2.650902, 0.660817, 45.985553], [0.124418, 3.41348, 29.868758], [0.112468, 3.4069, 37.940332], [0.056664, 3.379704, 45.983246]]}}, "run_times": ["r²SCAN relaxation of a strained layer in the DFT code, 4 runs (20 atoms): 25 to 55 s each on 16 vCPUs (AMD EPYC, Intel Xeon).", "r²SCAN bands and permittivity of a strained layer in the DFT code, 2 runs (20 atoms): 70 to 92 s each on 16 vCPUs (AMD EPYC).", "r²SCAN, HSE06, dielectric-dependent hybrid and spin–orbit levels of a strained layer in the DFT code, 2 runs (20 atoms): 128 to 155 s each on 16 vCPUs (Intel Xeon).", "r²SCAN relaxation of the superlattice (120 atoms): 433 s on 16 vCPUs (Intel Xeon)."]}